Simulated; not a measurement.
{"formula": "Mg2InTi3S8", "space_group": "R-3m", "property": "electric field gradients and quadrupole couplings", "method": {"name": "r²SCAN", "program": "dft", "known_error": "In our tests on 74 crystals, none a known magnet or with a U, 83 quadrupole couplings lay typically 10% from the measured ones, but small ones can be far off, and in four salts with nearly degenerate d orbitals Fe's Mössbauer splittings were mostly 1.6 to 3 times too large."}, "notes": ["The gradients are for atoms at rest. Vzz is the tensor's principal value of largest size. A coupling is the size of eQVzz/h, for the isotope's tabulated quadrupole moment Q (Stone, IAEA, INDC(NDS)-0833, 2021). A site's number counts its element's sites in the structure's order.", "Spin–orbit coupling is left out, which can move the gradients at and beside In. In our tests it moved some heavy elements' by next to nothing, and Bi's in Bi₂Se₃ by over half.", "The remaining notes are on the crystal's structure and ground state.", "r²SCAN can give a metal moments that are too large, or that the real one lacks, and can choose the wrong order."], "caution": "Some of these results are doubtful; see the notes after them.", "structure": {"cell": {"a": 7.337, "c": 18.586}, "sites": [["Mg", "6c", 0, 0, 0.373], ["In", "3a", 0, 0, 0], ["Ti", "9d", 0.5, 0, 0.5], ["S", "6c", 0, 0, 0.2407], ["S", "18h", 0.1577, 0.8423, 0.0907]], "relaxed_in": "r²SCAN", "starting_structure": "a calculated one from the Materials Project"}, "values": {"sites": {"Mg": {"Vzz_1e21_V_per_m2": 0.31, "asymmetry": 0.62, "isotope": "25Mg", "quadrupole_coupling_size_MHz": 1.5, "highest_NQR_line_MHz": 0.422}, "In": {"Vzz_1e21_V_per_m2": 3.98, "asymmetry": 0.69, "Vzz_axis": "towards a neighbouring S", "isotope": "115In", "quadrupole_coupling_size_MHz": 74.3, "highest_NQR_line_MHz": 11.9}, "Ti": {"Vzz_1e21_V_per_m2": 6.54, "asymmetry": 0.26, "isotope": "49Ti", "quadrupole_coupling_size_MHz": 39.1, "highest_NQR_line_MHz": 8.31}, "S1": {"Vzz_1e21_V_per_m2": 0.28, "asymmetry": 0.99, "isotope": "33S", "quadrupole_coupling_size_MHz": 0.475, "highest_NQR_line_MHz": 0.274}, "S2": {"Vzz_1e21_V_per_m2": 3.07, "asymmetry": 0.38, "isotope": "33S", "quadrupole_coupling_size_MHz": 5.15, "highest_NQR_line_MHz": 2.64}}}, "ground_state": {"method": "r²SCAN", "program": "dft", "energy_above_hull_meV_per_atom": 70, "magnetic_order": "antiferromagnetic", "kind_of_order_is_decided_in_this_method": false}, "notes_on_the_results": {"notes": ["By Löwdin's projections, In's p orbital along the axis of Vzz holds 0.52 electrons, and the two across it 0.53 each on average. These counts move charge from anions to cations, so they compare only between sites with like neighbours, and to about 0.03 electron. In our tests an imbalance of under 0.2 electron followed the gradient poorly.", "At Mg, Ti, S1 and S2, a coarser mesh of k-points may change the gradient by up to a quarter, or by 0.04 × 10²¹ V/m² where it is small.", "The gradients are those of the magnetic state, whose order, uneven filling of the orbitals or slight distortion can give a site a gradient or an asymmetry that the structure's symmetry forbids. Where it makes a site's atoms differ, the largest is given. Vzz runs from +5.47 to +6.54 at Ti and from +2.00 to +3.07 at S2. An NQR line leaves out the hyperfine field of that order, which would split it.", "Where the asymmetry is near 1, Vzz's sign and axis say little.", "The remaining notes are on the crystal's structure and ground state.", "The magnetic order is undecided, since the lowest states are too close to rank with confidence.", "In its magnetic order, a distortion strains the crystal by up to 0.6% and shifts atoms by up to 0.06 Å, which is averaged out in the structure that is given.", "The ground state's bands, in r²SCAN, touch or overlap only slightly, and that functional can close a real gap."]}, "run_times": {"this_property": ["r²SCAN single point with electric field gradients, 2 runs (28 atoms, spin-polarised): 54 s (96 k-points) and 90 s (192 k-points) on 16 vCPUs (AMD EPYC).", "r²SCAN single point (28 atoms, 200 k-points, spin-polarised): 2.1 min on 16 vCPUs (AMD EPYC).", "Together these used 73 vCPU-minutes."]}}